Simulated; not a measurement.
{"formula": "ZrCo", "space_group": "Pm-3m", "property": "magnetic ground state among collinear orders", "method": {"name": "r²SCAN", "program": "dft", "known_error": "On metals of V to Ni other than oxides and halides in our tests, it told rightly whether a magnet has a net moment or is an antiferromagnet in 82 of 96, made strong magnets' net moments 14% too large on average, and gave moments to 13 of 22 that have no magnetic order."}, "notes": ["The moments are spins alone, and a site's is that within a sphere whose radius is about 0.4 of its atom's shortest bond.", "The polarisation is averaged over about 0.1 eV.", "Moments that are too large can reverse the polarisation's sign, as they do in iron.", "In our tests r²SCAN made most magnetic metals' net moments too large, a few by over half. A weak moment can be several times too large, and even a large one may not be real."], "caution": "Some of these results are doubtful; see the notes after them.", "values": {"magnetic_order": "ferromagnetic", "kind_of_order_is_decided_in_this_method": true, "net_moment_μB_per_formula_unit": 0.99, "magnetisation_T": 0.35, "site_moments_μB": {"Zr": -0.22, "Co": 1.5}, "spin_polarisation_at_fermi_level_percent": 56, "list_of_orders": [{"order": "parallel spins", "energy_meV_per_magnetic_atom": 0}, {"order": "spins opposed in 1/6 of the Co–Co pairs at 3.21 Å", "energy_meV_per_magnetic_atom": 22}, {"order": "spins opposed in 1/3 of the Co–Co pairs at 3.21 Å", "energy_meV_per_magnetic_atom": 75}, {"order": "spins opposed in 2/3 of the Co–Co pairs at 3.21 Å", "energy_meV_per_magnetic_atom": 109}, {"order": "spins opposed in all of the Co–Co pairs at 3.21 Å", "energy_meV_per_magnetic_atom": 138}]}, "structure": {"cell": {"a": 3.209}, "sites": [["Zr", "1a", 0, 0, 0], ["Co", "1b", 0.5, 0.5, 0.5]], "relaxed_in": "r²SCAN", "starting_structure": "a measured one from the Crystallography Open Database"}, "ground_state": {"method": "r²SCAN", "program": "dft", "energy_above_hull_meV_per_atom": 0}, "notes_on_the_results": {"notes": ["By their coarse meshes of k-points, the list's energies can be several meV off.", "This is the lowest state found from six collinear starts. The list's distances and energies, per Co, are from rougher runs with fewer k-points, on the structure relaxed from parallel spins. With the two compared states relaxed and with the full k-points, the best other state lies 16.9 meV per Co higher. The best other state turns over less often than the simplest orders do, as with two layers up and two down. Against parallel spins, one of the simplest lies at +74 meV per Co with the full k-points, and any that had only a rougher run may lie lower. The list leaves out the state without moments, which lies at +414."]}}